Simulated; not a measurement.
{"material": "amorphous SiO₂/largely crystalline HfO₂ with an oxide layer of 50% Ag and 50% Mg", "family": "dipole layers between amorphous silica and largely crystalline hafnia", "design": {"dopant": "Mg", "codopant": "Ag", "share": 50}, "added_cations_1e14_per_cm2": {"Ag": 3.63, "Mg": 3.63}, "method": "Learned potentials made this structure. NEP89 quenched the two films, and PET-MAD relaxed them, and then, with every mass set to 25 u, melted the middle of the stack at 5000 K, held it at 3200 K for 4.5 ps, cooled it to 1400 K in 9 ps and then to 100 K, and relaxed it. r²SCAN at 500 eV (PAW, Γ point, dipole correction) then relaxed it for up to 12 steps, towards 0.12 eV/Å. Atoms tagged 0 stayed where the potentials put them, and those tagged 2 moved as one body. The undoped stacks' and crystalline oxides' values were calculated beforehand in the DFT code, with the same PAW files. A threshold shift is the vacuum step of a blank, which is the same stack with a layer of HfO₂, less this stack's.", "check_against_measurements": "This method missed its check: for six elements, differences between mean shifts were 0.32 V off, where 0.25 was allowed and predicting no change gives 0.44. That supports a large change's direction, and not its size. The other quantities are unchecked. No measured shift was compared for Ag.", "limits": "There is no silicon channel, gate metal or fixed charge, and the layer was put at the interface by hand. The potentials have no explicit long-range electrostatics. PET-MAD's energies favour large dipoles more than r²SCAN's do, so it probably exaggerates differences between layers. The slab's free faces can set its gap. The melt's height is fixed by an assumed volume for each oxide, which the added thickness mostly repeats.", "note": "This is one small glass. Its step scatters from glass to glass by 0.6 to 1.2 V, depending on the layer, so only the mean of many is a prediction. A state's shares are as the DFT code divides it among the atoms, and another division would give other shares.", "zero_of_the_shifts": "The blank only adds HfO₂ to HfO₂, which should shift nothing, yet its vacuum step lies 0.26 ± 0.05 V from that of the stack with no layer, for an unknown cause. So the zero of these shifts is unsure by about that much, and those from the blank were mostly more negative than the measured ones.", "threshold_shift_of_all_cells_V": {"mean": -0.776, "standard_error": 0.081, "cells": 123, "mean_from_the_stack_with_no_layer": -0.506}, "r2SCAN": {"vacuum_step_hafnia_less_silica_eV": -1.623, "slab_gap_eV": 3.146, "highest_filled_state_shares": {"O": 0.37, "Si": 0.02, "Hf": 0.01, "Ag": 0.59, "Mg": 0.01}, "lowest_empty_state_shares": {"O": 0.53, "Si": 0.03, "Hf": 0.15, "Ag": 0.25, "Mg": 0.04}, "threshold_shift_V": 0.103, "largest_force_left_eV_per_angstrom": 0.2, "dopants": {"Ag": {"effective_coordination_number": 3.22, "oxygen_bond_angstrom": 2.302, "share_of_its_oxygens_on_Si": 0.69, "share_of_its_oxygens_on_Hf": 0.54}, "Mg": {"effective_coordination_number": 4.04, "oxygen_bond_angstrom": 1.989, "share_of_its_oxygens_on_Si": 0.62, "share_of_its_oxygens_on_Hf": 0.62}}, "Si_O_Si_bridges": 40, "oxygens_on_one_Si": 16, "O_O_bonds": 0}, "structure_from_the_learned_potentials": {"cell_angstrom": [10.5, 10.5, 28.0], "elements": "O Si O Si O O O Si O O Si Si O O Si Si O Si O Si O O O O O O Si O O Si Si O Si O O O O O O O O O Si O Si Si Si Si O O O O O O O O Si Si O O O O Si Si O O Si O O O O Si O O Hf O Hf O O O O O O O Hf Hf O Hf O O O O O O O O O O O Hf O Hf O O O Hf Hf O Hf O Hf O O O O Hf O O O O O Hf Hf Hf O Hf O Hf O O O O O Hf Hf O Hf Hf Hf O Hf O Hf O Ag Ag O Ag Mg Ag Mg Mg O O Mg O O O", "tags": "10011010111001110001011000111001110010000001100101111000100010110011111012112111111111122212211122222221211122212221212122211111222121122221112211111111111111", "positions_angstrom": [[4.093, 2.233, 11.209], [8.084, 5.656, 6.475], [2.458, 1.23, 7.671], [0.906, 1.193, 11.841], [4.15, 6.19, 9.786], [4.621, 7.228, 5.38], [2.342, 3.296, 9.673], [8.967, 0.831, 7.059], [3.326, 8.695, 12.431], [5.378, 8.434, 10.419], [2.83, 3.221, 11.194], [7.81, 8.662, 6.676], [7.625, 8.585, 8.309], [9.176, 4.652, 10.306], [4.562, 5.51, 11.168], [6.482, 9.127, 9.431], [8.011, 5.58, 8.103], [2.859, 3.557, 5.642], [8.404, 7.239, 6.148], [10.308, 3.746, 14.737], [5.014, 1.647, 7.118], [7.532, 9.694, 10.541], [6.213, 2.568, 12.594], [6.356, 9.006, 6.044], [0.539, 3.223, 7.839], [4.599, 8.04, 7.843], [5.62, 2.771, 11.079], [5.445, 3.346, 15.246], [5.012, 6.651, 12.216], [5.016, 5.669, 5.794], [3.93, 6.607, 8.269], [8.473, 7.186, 10.394], [1.233, 7.368, 9.155], [3.254, 4.692, 11.743], [9.648, 1.973, 6.11], [4.716, 5.544, 7.372], [1.2, 0.762, 10.256], [10.43, 6.488, 8.827], [6.643, 5.344, 5.71], [5.637, 10.237, 8.633], [2.336, 6.854, 8.027], [2.965, 3.714, 7.253], [6.07, 1.26, 8.264], [6.787, 1.041, 14.604], [4.855, 8.274, 11.97], [10.417, 3.417, 6.321], [4.815, 8.59, 6.314], [9.415, 8.57, 14.026], [9.85, 0.458, 8.354], [10.042, 9.422, 10.828], [8.472, 8.524, 12.689], [1.613, 2.669, 12.071], [1.584, 7.259, 10.724], [3.967, 4.629, 5.047], [7.546, 1.38, 7.617], [0.984, 8.976, 8.919], [8.63, 8.638, 11.083], [3.644, 0.997, 6.529], [3.87, 9.921, 6.099], [9.304, 4.615, 6.09], [5.684, 4.384, 10.864], [1.226, 3.705, 5.338], [9.001, 5.929, 9.403], [5.676, 2.133, 14.153], [8.76, 9.914, 6.271], [3.258, 1.998, 5.282], [0.212, 10.225, 9.502], [5.586, 9.261, 12.995], [6.162, 2.086, 9.699], [9.854, 1.62, 11.787], [1.56, 0.07, 12.778], [2.073, 2.758, 8.206], [8.862, 3.832, 15.565], [3.238, 9.023, 21.131], [8.454, 3.35, 17.478], [4.694, 0.03, 18.442], [1.486, 7.908, 21.417], [1.402, 2.476, 19.318], [10.081, 4.452, 13.322], [4.239, 1.392, 13.924], [6.656, 7.434, 17.142], [9.892, 4.509, 18.285], [5.028, 2.481, 19.235], [4.542, 5.273, 18.126], [3.185, 1.299, 18.823], [3.244, 6.702, 18.771], [1.698, 0.052, 18.52], [10.237, 10.496, 22.52], [8.485, 4.093, 22.946], [4.984, 4.093, 22.953], [4.936, 9.479, 15.506], [8.488, 1.287, 22.895], [1.488, 9.347, 22.943], [4.988, 7.734, 19.298], [0.326, 7.867, 13.731], [3.18, 2.738, 17.332], [10.236, 9.023, 21.13], [8.485, 9.345, 22.946], [4.986, 6.536, 22.896], [3.238, 5.243, 22.522], [10.233, 1.246, 20.935], [3.238, 10.492, 22.522], [1.483, 6.537, 22.888], [8.626, 7.564, 19.198], [1.482, 1.288, 22.892], [10.451, 0.882, 18.851], [10.427, 6.437, 18.808], [9.756, 10.13, 17.364], [6.736, 10.494, 22.522], [3.239, 3.773, 21.131], [8.484, 2.657, 21.42], [9.664, 10.111, 14.47], [6.732, 3.774, 21.132], [3.238, 1.246, 20.94], [4.987, 9.344, 22.949], [1.327, 3.707, 17.514], [6.731, 6.497, 20.94], [2.135, 10.248, 15.435], [6.734, 9.025, 21.13], [10.453, 2.09, 17.201], [10.236, 6.495, 20.935], [8.485, 7.908, 21.419], [6.735, 5.242, 22.524], [0.367, 0.547, 15.685], [8.505, 1.995, 19.17], [8.478, 8.44, 17.33], [7.083, 9.84, 17.933], [3.589, 10.082, 14.041], [1.489, 4.095, 22.945], [3.237, 6.496, 20.938], [4.99, 1.287, 22.898], [0.221, 2.174, 14.589], [8.487, 6.534, 22.89], [6.558, 1.008, 18.84], [5.196, 3.588, 17.271], [10.237, 3.771, 21.13], [4.986, 7.906, 21.421], [1.488, 2.657, 21.418], [10.237, 5.243, 22.519], [1.455, 7.682, 19.354], [5.143, 8.801, 17.377], [10.106, 7.254, 17.048], [4.985, 2.656, 21.422], [6.735, 1.248, 20.938], [7.897, 5.906, 15.536], [1.518, 7.881, 15.845], [7.006, 4.627, 17.851], [8.343, 1.281, 13.162], [6.41, 6.276, 18.823], [0.852, 5.827, 12.213], [9.724, 3.541, 11.659], [6.69, 9.584, 14.502], [0.945, 4.407, 15.707], [1.752, 5.353, 18.458], [1.378, 8.672, 12.092], [3.393, 7.834, 17.168], [8.247, 8.211, 15.161], [6.732, 2.15, 17.254]]}, "structure_after_r2SCAN": {"cell_angstrom": [10.5, 10.5, 28.0], "elements": "O Si O Si O O O Si O O Si Si O O Si Si O Si O Si O O O O O O Si O O Si Si O Si O O O O O O O O O Si O Si Si Si Si O O O O O O O O Si Si O O O O Si Si O O Si O O O O Si O O Hf O Hf O O O O O O O Hf Hf O Hf O O O O O O O O O O O Hf O Hf O O O Hf Hf O Hf O Hf O O O O Hf O O O O O Hf Hf Hf O Hf O Hf O O O O O Hf Hf O Hf Hf Hf O Hf O Hf O Ag Ag O Ag Mg Ag Mg Mg O O Mg O O O", "tags": "10011010111001110001011000111001110010000001100101111000100010110011111012112111111111122212211122222221211122212221212122211111222121122221112211111111111111", "positions_angstrom": [[4.19, 2.136, 11.148], [8.084, 5.656, 6.475], [2.458, 1.23, 7.671], [0.841, 1.123, 11.848], [4.108, 6.098, 9.765], [4.621, 7.228, 5.38], [2.299, 3.179, 9.718], [8.967, 0.831, 7.059], [3.498, 8.794, 12.41], [5.384, 8.326, 10.348], [2.87, 3.048, 11.211], [7.81, 8.662, 6.676], [7.625, 8.585, 8.309], [9.15, 4.658, 10.297], [4.52, 5.408, 11.135], [6.475, 9.104, 9.408], [8.011, 5.58, 8.103], [2.859, 3.557, 5.642], [8.404, 7.239, 6.148], [10.553, 3.362, 14.589], [5.014, 1.647, 7.118], [7.462, 9.636, 10.593], [6.355, 2.494, 12.496], [6.356, 9.006, 6.044], [0.539, 3.223, 7.839], [4.599, 8.04, 7.843], [5.682, 2.736, 11.028], [5.87, 3.052, 15.165], [4.927, 6.554, 12.188], [5.016, 5.669, 5.794], [3.93, 6.607, 8.269], [8.389, 7.15, 10.303], [1.236, 7.373, 9.144], [3.269, 4.539, 11.737], [9.648, 1.973, 6.11], [4.716, 5.544, 7.372], [1.276, 0.594, 10.335], [10.43, 6.488, 8.827], [6.643, 5.344, 5.71], [5.637, 10.237, 8.633], [2.336, 6.854, 8.027], [2.965, 3.714, 7.253], [6.07, 1.26, 8.264], [6.978, 0.731, 14.314], [4.94, 8.165, 11.904], [10.417, 3.417, 6.321], [4.815, 8.59, 6.314], [9.538, 8.104, 13.899], [9.85, 0.458, 8.354], [9.946, 9.395, 10.749], [8.531, 8.232, 12.613], [1.808, 2.391, 12.191], [1.633, 7.24, 10.703], [3.967, 4.629, 5.047], [7.546, 1.38, 7.617], [0.984, 8.976, 8.919], [8.595, 8.561, 11.031], [3.644, 0.997, 6.529], [3.87, 9.921, 6.099], [9.304, 4.615, 6.09], [5.71, 4.349, 10.857], [1.226, 3.705, 5.338], [9.0, 5.92, 9.377], [5.916, 1.894, 14.006], [8.76, 9.914, 6.271], [3.258, 1.998, 5.282], [0.197, 10.205, 9.505], [5.836, 8.946, 12.978], [6.248, 2.097, 9.659], [9.877, 1.709, 11.519], [1.092, -0.11, 12.866], [2.073, 2.758, 8.206], [9.185, 3.4, 15.506], [3.744, 8.179, 20.895], [8.924, 2.624, 17.322], [5.229, -0.755, 18.331], [1.992, 7.065, 21.18], [1.906, 1.682, 19.046], [10.244, 4.248, 13.284], [4.454, 1.174, 13.91], [7.125, 6.635, 16.976], [10.451, 3.669, 18.11], [5.528, 1.693, 19.037], [5.064, 4.54, 18.033], [3.68, 0.5, 18.598], [3.727, 5.963, 18.532], [2.229, -0.775, 18.354], [10.743, 9.652, 22.283], [8.991, 3.249, 22.709], [5.49, 3.249, 22.717], [5.494, 9.08, 15.509], [8.994, 0.443, 22.658], [1.994, 8.503, 22.707], [5.486, 6.981, 19.096], [0.536, 7.704, 13.589], [3.711, 1.971, 17.113], [10.742, 8.179, 20.894], [8.991, 8.501, 22.709], [5.492, 5.692, 22.66], [3.744, 4.399, 22.285], [10.739, 0.402, 20.699], [3.744, 9.648, 22.286], [1.989, 5.693, 22.652], [9.118, 6.722, 18.96], [1.988, 0.445, 22.656], [10.967, 0.063, 18.516], [10.93, 5.615, 18.563], [10.261, 9.312, 17.116], [7.242, 9.65, 22.286], [3.745, 2.929, 20.894], [8.99, 1.814, 21.183], [9.399, 9.639, 14.496], [7.238, 2.93, 20.896], [3.744, 0.402, 20.703], [5.493, 8.5, 22.713], [1.832, 2.917, 17.242], [7.237, 5.653, 20.704], [2.44, 9.773, 15.172], [7.24, 8.181, 20.893], [10.959, 1.291, 16.838], [10.742, 5.651, 20.699], [8.991, 7.065, 21.183], [7.241, 4.398, 22.287], [0.587, 0.033, 15.066], [9.028, 1.185, 18.934], [8.993, 7.633, 17.084], [7.617, 9.064, 17.72], [4.163, 9.776, 14.168], [1.995, 3.251, 22.709], [3.743, 5.652, 20.702], [5.496, 0.443, 22.662], [0.213, 1.776, 14.251], [8.993, 5.69, 22.653], [7.086, 0.237, 18.597], [5.676, 2.882, 17.206], [10.743, 2.927, 20.894], [5.492, 7.062, 21.184], [1.994, 1.813, 21.182], [10.743, 4.399, 22.282], [1.942, 6.879, 19.122], [5.689, 8.05, 17.24], [10.61, 6.449, 16.821], [5.491, 1.812, 21.186], [7.241, 0.404, 20.702], [7.63, 5.122, 15.245], [1.906, 7.58, 15.965], [7.512, 3.823, 17.88], [8.489, 1.0, 12.876], [6.938, 5.531, 18.664], [0.902, 5.668, 12.077], [9.446, 3.542, 11.689], [7.181, 9.297, 14.366], [1.354, 3.714, 15.497], [2.286, 4.596, 18.116], [1.55, 8.607, 12.103], [3.953, 7.101, 16.93], [8.593, 7.391, 15.006], [7.21, 1.412, 17.021]]}, "run_times": ["melt and quench of 2 cells with the learned potential PET-MAD, 64 runs (158 atoms): 2,712 to 5,168 s each on 4 vCPUs (AMD EPYC, Intel Xeon).", "r²SCAN relaxation, 124 runs (158 atoms): 103 to 993 s each on 16 vCPUs (AMD EPYC, Intel Xeon).", "HSE06 single point, 3 runs (158 atoms): 887 to 1,082 s each on 16 vCPUs (Intel Xeon)."]}